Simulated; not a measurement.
{"formula": "Au6AlBi", "space_group": "P4/mmm", "property": "optical response and colour of a metal", "method": {"name": "r²SCAN", "program": "dft", "known_error": "In our tests on 21 metals, its reflectance near 633 nm missed the measured one by 4 percentage points in the median, but by 19 to 28 in copper, TiN and AuAl₂, and in an earlier test by 38 in VN."}, "notes": ["The spectrum is that of independent particles, without local fields or spin–orbit coupling. The free electrons' damping isn't calculated, but taken as 0.1 eV. The transitions between bands are smeared by 0.1 eV, and their lifetimes, which would smooth peaks and dips, are left out.", "A reflectance is a flat surface's at normal incidence, and the colour is that of its mirror reflection in daylight. They and ε are means over polarisations. The film is free-standing and has that mean ε, and the sunlight is AM1.5G. The sphere is far smaller than the wavelength, and a value for a range is a mean over photon energy.", "r²SCAN puts the filled d bands of Au too high, so any transitions from them begin too low, in a true metal by some tenths of an eV.", "The lowest plasmon is taken as the first energy at which ε₁ rises through zero with an ε₂ under 2, or under 5 if that zero is sharp. The strongest peak of energy loss can lie far higher. Over 8 eV ε₁ often grazes zero, so the plasmon can be many eV wide, and another zero could have counted. Its energy hasn't been tested against measurement."], "values": {"unscreened_plasma_energy_of_free_electrons_eV": 5.23, "least_unscreened_plasma_energy_over_polarisations_eV": 4.95, "polarisation_of_plasmon_and_onset": "none, as they are those of the mean ε", "lowest_plasmon_eV": 9.64, "interband_onset_eV": null, "reflectance_percent": {"450 nm": 62, "550 nm": 68, "633 nm": 74, "650 nm": 74}, "permittivity_at_633_nm": {"ε1": -19, "ε2": 19}, "interband_ε2": {"0.5 eV": 96, "0.75 eV": 81, "1 eV": 65, "1.25 eV": 41, "1.5 eV": 33, "2 eV": 17, "3 eV": 10, "5 eV": 4.9}, "plasmonic_quality_−ε1/ε2_at_633_nm": 0.99, "colour_CIELAB": {"L*": 87, "a*": 1, "b*": 6, "C*": 6}, "sunlight_absorbed_by_an_opaque_piece_percent": 27, "daylight_through_a_10_nm_film_percent": 24, "width_of_hyperbolic_range_eV": 0.0, "absorption_of_a_small_sphere_in_water_um2_per_um3": {"400 to 700 nm": 17, "700 to 1350 nm": 2.9}, "mean_interband_ε2_from_800_to_2500_nm": 61}, "structure": {"cell": {"a": 3.946, "c": 10.352}, "sites": [["Au", "2g", 0, 0, 0.3676], ["Au", "4i", 0, 0.5, 0.1658], ["Al", "1c", 0.5, 0.5, 0], ["Bi", "1d", 0.5, 0.5, 0.5]], "relaxed_in": "r²SCAN", "starting_structure": "a calculated one from the Alexandria database"}, "ground_state": {"method": "r²SCAN", "program": "dft", "energy_above_hull_meV_per_atom": 47, "magnetic_order": "none"}, "notes_on_the_results": {"notes": ["The free electrons' plasma energy is 5.23 eV (5.4 across c and 4.9 along c). With the transitions between bands, the lowest plasmon lies at 9.64 eV, where the mean ε₁ rises through zero and ε₂, with the free electrons' part, is 2.0.", "The mean ε₂ of the transitions between bands is already over 1 at 0.3 eV, the lowest energy that is looked at, so no onset is given. A clear window, in which it stays under 1 just above the plasmon, is looked for only where the plasmon lies under 5 eV.", "At 633 nm, by axis, ε is −23 + 21i across c and −12 + 16i along c. Depending on the polarisation, it reflects 78% across c and 67% along c, a contrast of 10 points by the unrounded values.", "The absorption of a small sphere of it in water has no strong, clear peak between 0.5 and 5 eV, but rises to 107 μm² per μm³ by 5 eV. The sphere's plasmon needs ε₁ near −3.5 and a small ε₂.", "From 6.68 eV to 6.86 eV, ε₁ is negative for one polarisation and positive for another. But to count as hyperbolic it has to be larger in size than ε₂ in both, and no such range is 0.05 eV wide. Within that stretch it comes nearest at 6.76 eV, where ε is −1.7 + 3.1i across c and 0.06 + 3.7i along c."]}, "run_times": {"this_property": ["r²SCAN single point with independent-particle optics (8 atoms, 384 k-points, 192-point k-mesh for the optics, 116 bands, k·p interpolation between the k-points): 70 s on 4 vCPUs (AMD EPYC)."]}}